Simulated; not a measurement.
{"material": "amorphous SiO₂/largely crystalline HfO₂ with an oxide layer of Pa", "family": "dipole layers between amorphous silica and largely crystalline hafnia", "design": {"dopant": "Pa", "codopant": null, "share": 50}, "added_cations_1e14_per_cm2": {"Pa": 7.26}, "method": "Learned potentials made this structure. NEP89 quenched the two films, and PET-MAD relaxed them, and then, with every mass set to 25 u, melted the middle of the stack at 5000 K, held it at 3200 K for 4.5 ps, cooled it to 1400 K in 9 ps and then to 100 K, and relaxed it. r²SCAN at 500 eV (PAW, Γ point, dipole correction) then relaxed it for up to 12 steps, towards 0.12 eV/Å. Atoms tagged 0 stayed where the potentials put them, and those tagged 2 moved as one body. The undoped stacks' and crystalline oxides' values were calculated beforehand in the DFT code, with the same PAW files. A threshold shift is the vacuum step of a blank, which is the same stack with a layer of HfO₂, less this stack's.", "check_against_measurements": "This method missed its check: for six elements, differences between mean shifts were 0.32 V off, where 0.25 was allowed and predicting no change gives 0.44. That supports a large change's direction, and not its size. The other quantities are unchecked. No measured shift was compared for Pa.", "limits": "There is no silicon channel, gate metal or fixed charge, and the layer was put at the interface by hand. The potentials have no explicit long-range electrostatics. PET-MAD's energies favour large dipoles more than r²SCAN's do, so it probably exaggerates differences between layers. The slab's free faces can set its gap. The melt's height is fixed by an assumed volume for each oxide, which the added thickness mostly repeats.", "note": "This is one small glass. Its step scatters from glass to glass by 0.6 to 1.2 V, depending on the layer, so only the mean of many is a prediction. A state's shares are as the DFT code divides it among the atoms, and another division would give other shares.", "zero_of_the_shifts": "The blank only adds HfO₂ to HfO₂, which should shift nothing, yet its vacuum step lies 0.26 ± 0.05 V from that of the stack with no layer, for an unknown cause. So the zero of these shifts is unsure by about that much, and those from the blank were mostly more negative than the measured ones.", "threshold_shift_of_all_cells_V": {"mean": -0.263, "standard_error": 0.056, "cells": 127, "mean_from_the_stack_with_no_layer": 0.001}, "r2SCAN": {"vacuum_step_hafnia_less_silica_eV": -1.254, "slab_gap_eV": 2.826, "highest_filled_state_shares": {"O": 0.93, "Si": 0.0, "Hf": 0.04, "Pa": 0.03}, "lowest_empty_state_shares": {"O": 0.1, "Si": 0.0, "Hf": 0.0, "Pa": 0.89}, "threshold_shift_V": -0.522, "largest_force_left_eV_per_angstrom": 0.096, "dopants": {"Pa": {"effective_coordination_number": 5.48, "oxygen_bond_angstrom": 2.199, "share_of_its_oxygens_on_Si": 0.28, "share_of_its_oxygens_on_Hf": 0.69}}, "Si_O_Si_bridges": 40, "oxygens_on_one_Si": 16, "O_O_bonds": 0}, "structure_from_the_learned_potentials": {"cell_angstrom": [10.5, 10.5, 30.0], "elements": "O O Si O Si Si Si O O O O Si O O O O O O O Si O Si O Si O Si Si O O Si O Si O O O O O Si O O Si O Si Si O O Si O O O O Si Si O O O Si O Si O O O O O O O O Si O Si Si O O O O O Hf O O Hf Hf Hf O O Hf O O O O O Hf O O Hf Hf Hf Hf O O O O O Hf O Hf O O O Hf O O O O O O O Hf Hf Hf Hf Hf O Hf Hf O O O O O O Hf O O Hf O O O Hf O O Hf O O O O O O Pa O O Pa O Pa O O O O O O Pa Pa Pa O O O O O Pa O O Pa O", "tags": "1010111001001001011010101001001001000011101110100000010011100111011000101121211111112112222112121211112112212112222211111121211111112111122111111111111111111111111111111111", "positions_angstrom": [[3.49, 1.477, 9.942], [4.858, 1.587, 7.539], [4.995, 6.837, 9.402], [4.294, 5.002, 6.618], [0.271, 4.829, 11.414], [3.469, 0.534, 11.24], [1.744, 9.408, 12.704], [9.667, 4.363, 6.022], [8.791, 8.791, 8.165], [5.413, 2.386, 17.912], [9.619, 6.216, 7.685], [8.195, 3.984, 6.643], [4.28, 5.816, 10.426], [8.882, 0.385, 5.071], [7.023, 5.058, 6.287], [9.938, 4.066, 10.255], [2.601, 3.229, 5.806], [1.929, 4.336, 16.481], [7.916, 2.296, 10.391], [2.325, 1.642, 5.907], [0.968, 8.121, 12.152], [7.65, 1.052, 5.916], [3.858, 1.286, 12.606], [9.894, 7.629, 8.422], [3.014, 7.863, 20.25], [5.708, 5.776, 6.874], [1.197, 8.036, 6.146], [9.909, 6.053, 12.02], [0.794, 8.129, 7.743], [0.125, 5.529, 6.592], [5.96, 7.945, 10.075], [8.999, 10.402, 8.171], [2.305, 1.253, 7.51], [0.912, 10.168, 13.875], [0.942, 1.291, 5.164], [7.701, 0.554, 7.468], [5.988, 5.991, 8.462], [3.509, 1.893, 8.417], [7.095, 10.334, 10.937], [8.91, 8.609, 12.312], [3.178, 5.446, 11.545], [0.524, 9.231, 5.293], [5.946, 9.203, 11.077], [9.559, 7.285, 15.768], [0.558, 3.805, 12.655], [8.339, 3.732, 8.24], [10.02, 7.627, 11.641], [3.242, 3.494, 8.426], [4.696, 9.592, 6.983], [5.389, 7.23, 6.213], [7.774, 2.646, 5.864], [4.857, 0.524, 6.281], [4.173, 8.086, 6.89], [7.412, 4.719, 10.731], [3.883, 7.493, 8.384], [3.593, 0.827, 5.298], [8.393, 3.742, 9.857], [8.752, 6.133, 16.685], [6.951, 4.382, 12.268], [1.544, 5.079, 7.252], [6.196, 0.616, 5.383], [6.656, 0.746, 13.856], [3.261, 4.102, 12.459], [10.002, 7.565, 10.018], [0.556, 6.672, 5.525], [9.334, 0.322, 9.692], [3.656, 10.341, 18.332], [10.387, 0.167, 5.651], [2.803, 8.039, 6.03], [2.924, 4.26, 7.021], [8.378, 0.844, 10.89], [10.269, 0.291, 7.261], [5.064, 2.734, 21.644], [8.454, 1.054, 22.162], [6.09, 4.506, 23.106], [4.16, 0.947, 15.487], [1.815, 6.253, 24.082], [5.009, 6.247, 21.652], [3.217, 4.238, 20.236], [1.306, 6.336, 20.4], [0.095, 5.086, 17.282], [5.095, 2.057, 13.865], [5.914, 3.186, 12.453], [8.502, 8.072, 22.117], [9.5, 1.004, 23.86], [2.94, 1.042, 20.493], [0.28, 1.201, 20.458], [6.088, 1.006, 23.113], [8.286, 2.754, 24.207], [3.145, 8.004, 24.044], [6.978, 6.258, 22.487], [1.613, 2.224, 14.598], [8.277, 3.903, 13.185], [1.815, 9.75, 24.086], [4.056, 7.995, 22.169], [6.978, 2.755, 22.488], [1.571, 2.769, 20.486], [8.284, 6.248, 24.203], [7.634, 6.352, 20.575], [6.307, 6.324, 15.687], [4.565, 5.487, 17.83], [9.439, 3.838, 18.261], [9.502, 4.504, 23.847], [7.601, 9.824, 20.512], [7.327, 3.018, 17.718], [3.141, 1.002, 24.033], [0.064, 2.746, 23.144], [9.058, 0.938, 12.364], [6.978, 9.756, 22.491], [8.462, 4.493, 22.118], [2.476, 6.185, 22.164], [8.284, 9.75, 24.213], [0.063, 6.252, 23.147], [0.062, 9.75, 23.156], [6.088, 8.006, 23.114], [0.775, 4.499, 24.92], [4.1, 4.494, 22.177], [4.092, 0.985, 22.217], [2.196, 0.26, 15.314], [8.749, 4.702, 20.036], [7.792, 5.252, 14.824], [9.9, 6.314, 19.249], [9.5, 8.004, 23.856], [8.814, 8.071, 19.978], [3.143, 4.506, 24.032], [1.811, 5.771, 18.493], [0.386, 4.425, 20.671], [2.553, 9.683, 22.21], [0.851, 0.374, 16.726], [9.108, 0.989, 15.174], [6.517, 6.559, 17.651], [5.01, 9.741, 21.63], [0.775, 1.004, 24.929], [8.816, 0.919, 20.117], [10.063, 4.143, 15.341], [7.657, 7.969, 18.371], [0.417, 8.131, 20.702], [1.814, 2.751, 24.08], [0.774, 7.998, 24.928], [9.692, 9.777, 18.978], [9.444, 10.493, 17.064], [0.58, 6.885, 16.175], [3.214, 9.027, 15.994], [2.58, 2.796, 22.263], [3.182, 9.127, 13.431], [1.994, 2.624, 18.519], [3.401, 6.559, 12.713], [9.869, 2.474, 13.975], [3.411, 6.368, 15.367], [4.507, 9.854, 10.884], [1.828, 9.744, 19.943], [1.697, 5.396, 10.863], [5.202, 10.252, 17.149], [7.775, 2.759, 20.356], [1.995, 10.405, 11.435], [8.568, 1.462, 18.167], [6.515, 5.669, 13.175], [5.975, 8.89, 15.074], [7.086, 4.811, 18.593], [3.607, 3.738, 18.062], [7.831, 9.628, 13.876], [2.418, 4.278, 14.435], [5.005, 7.995, 17.718], [7.108, 0.021, 16.727], [6.132, 8.62, 12.583], [4.231, 3.546, 15.016], [9.166, 8.85, 15.882], [2.922, 7.366, 17.294], [7.357, 3.541, 15.852], [1.531, 8.63, 18.193], [4.693, 7.591, 14.082], [8.944, 6.9, 14.335]]}, "structure_after_r2SCAN": {"cell_angstrom": [10.5, 10.5, 30.0], "elements": "O O Si O Si Si Si O O O O Si O O O O O O O Si O Si O Si O Si Si O O Si O Si O O O O O Si O O Si O Si Si O O Si O O O O Si Si O O O Si O Si O O O O O O O O Si O Si Si O O O O O Hf O O Hf Hf Hf O O Hf O O O O O Hf O O Hf Hf Hf Hf O O O O O Hf O Hf O O O Hf O O O O O O O Hf Hf Hf Hf Hf O Hf Hf O O O O O O Hf O O Hf O O O Hf O O Hf O O O O O O Pa O O Pa O Pa O O O O O O Pa Pa Pa O O O O O Pa O O Pa O", "tags": "1010111001001001011010101001001001000011101110100000010011100111011000101121211111112112222112121211112112212112222211111121211111112111122111111111111111111111111111111111", "positions_angstrom": [[3.416, 1.44, 9.936], [4.858, 1.587, 7.539], [4.957, 6.784, 9.402], [4.294, 5.002, 6.618], [0.18, 4.764, 11.388], [3.458, 0.392, 11.15], [1.926, 9.084, 12.605], [9.667, 4.363, 6.022], [8.791, 8.791, 8.165], [5.333, 2.277, 17.816], [9.619, 6.216, 7.685], [8.195, 3.984, 6.643], [4.198, 5.77, 10.418], [8.882, 0.385, 5.071], [7.023, 5.058, 6.287], [9.868, 3.855, 10.324], [2.601, 3.229, 5.806], [1.897, 4.237, 16.316], [7.774, 2.204, 10.326], [2.325, 1.642, 5.907], [1.001, 7.837, 12.196], [7.65, 1.052, 5.916], [3.741, 1.057, 12.589], [9.894, 7.629, 8.422], [2.956, 7.739, 20.037], [5.708, 5.776, 6.874], [1.197, 8.036, 6.146], [9.74, 5.987, 11.837], [0.794, 8.129, 7.743], [0.125, 5.529, 6.592], [5.953, 7.827, 10.122], [8.999, 10.402, 8.171], [2.305, 1.253, 7.51], [1.229, 9.895, 13.819], [0.942, 1.291, 5.164], [7.701, 0.554, 7.468], [5.988, 5.991, 8.462], [3.509, 1.893, 8.417], [7.196, 10.186, 10.968], [8.989, 8.603, 12.379], [3.11, 5.19, 11.47], [0.524, 9.231, 5.293], [5.993, 9.11, 11.079], [9.518, 7.134, 15.635], [0.484, 3.898, 12.743], [8.339, 3.732, 8.24], [10.002, 7.574, 11.632], [3.242, 3.494, 8.426], [4.696, 9.592, 6.983], [5.389, 7.23, 6.213], [7.774, 2.646, 5.864], [4.857, 0.524, 6.281], [4.173, 8.086, 6.89], [7.341, 4.651, 10.68], [3.883, 7.493, 8.384], [3.593, 0.827, 5.298], [8.324, 3.647, 9.844], [8.685, 6.031, 16.602], [6.864, 4.292, 12.199], [1.544, 5.079, 7.252], [6.196, 0.616, 5.383], [6.554, 0.757, 13.786], [3.128, 3.763, 12.26], [10.037, 7.643, 10.014], [0.556, 6.672, 5.525], [9.362, 0.341, 9.68], [3.553, 9.979, 18.25], [10.387, 0.167, 5.651], [2.803, 8.039, 6.03], [2.924, 4.26, 7.021], [8.367, 0.807, 10.859], [10.269, 0.291, 7.261], [5.034, 2.61, 21.506], [8.417, 0.949, 22.025], [6.051, 4.385, 22.964], [4.072, 0.947, 15.447], [1.777, 6.131, 23.94], [4.979, 6.127, 21.501], [3.202, 4.134, 20.101], [1.3, 6.221, 20.248], [0.081, 4.988, 17.194], [4.965, 1.996, 13.742], [5.808, 3.108, 12.336], [8.454, 7.944, 21.988], [9.462, 0.882, 23.718], [2.908, 0.928, 20.342], [0.284, 1.087, 20.334], [6.05, 0.884, 22.971], [8.248, 2.632, 24.065], [3.106, 7.883, 23.902], [6.939, 6.137, 22.345], [1.434, 2.153, 14.492], [8.184, 3.803, 13.112], [1.777, 9.628, 23.944], [4.021, 7.868, 22.032], [6.94, 2.633, 22.346], [1.568, 2.657, 20.349], [8.246, 6.126, 24.061], [7.614, 6.233, 20.43], [6.262, 6.213, 15.591], [4.553, 5.505, 17.817], [9.43, 3.716, 18.153], [9.464, 4.383, 23.706], [7.6, 9.711, 20.393], [7.261, 2.862, 17.658], [3.102, 0.88, 23.892], [0.025, 2.624, 23.002], [9.033, 0.972, 12.332], [6.94, 9.634, 22.349], [8.423, 4.362, 21.976], [2.461, 6.08, 22.023], [8.245, 9.628, 24.071], [0.024, 6.13, 23.005], [0.024, 9.628, 23.014], [6.049, 7.884, 22.972], [0.737, 4.378, 24.778], [4.072, 4.372, 22.051], [4.059, 0.863, 22.075], [2.1, 0.295, 15.313], [8.737, 4.582, 19.909], [7.758, 5.095, 14.772], [9.901, 6.192, 19.116], [9.462, 7.883, 23.714], [8.816, 7.954, 19.876], [3.104, 4.384, 23.89], [1.828, 5.653, 18.336], [0.384, 4.313, 20.546], [2.515, 9.545, 22.043], [0.726, 0.306, 16.687], [9.088, 0.73, 14.995], [6.529, 6.46, 17.574], [4.979, 9.614, 21.488], [0.736, 0.883, 24.787], [8.814, 0.808, 20.006], [9.9, 4.025, 15.3], [7.665, 7.882, 18.263], [0.402, 8.013, 20.602], [1.776, 2.629, 23.938], [0.735, 7.877, 24.786], [9.704, 9.666, 18.9], [9.334, 10.317, 16.989], [0.535, 6.742, 16.038], [3.192, 9.014, 15.829], [2.564, 2.68, 22.128], [3.415, 8.625, 13.08], [2.015, 2.565, 18.379], [3.309, 6.057, 12.852], [9.796, 2.417, 13.944], [3.403, 6.341, 15.357], [4.644, 9.883, 10.762], [1.782, 9.648, 19.803], [1.615, 5.28, 10.81], [5.136, 10.156, 16.947], [7.74, 2.636, 20.199], [2.082, 10.054, 11.297], [8.57, 1.345, 18.057], [6.407, 5.564, 13.12], [5.981, 8.829, 14.989], [7.07, 4.686, 18.466], [3.574, 3.755, 17.944], [7.77, 9.655, 13.864], [2.376, 4.322, 14.269], [5.059, 7.96, 17.471], [7.091, -0.03, 16.633], [6.18, 8.515, 12.577], [4.144, 3.534, 14.854], [9.087, 8.689, 15.743], [2.928, 7.418, 17.244], [7.282, 3.382, 15.782], [1.388, 8.467, 18.046], [4.802, 7.322, 14.042], [8.945, 6.655, 14.221]]}, "run_times": ["melt and quench of 2 cells with the learned potential PET-MAD, 64 runs (172 atoms): 2,159 to 5,336 s each on 4 vCPUs (AMD EPYC, Intel Xeon).", "r²SCAN relaxation, 128 runs (172 atoms): 265 to 5,356 s each on 16 vCPUs (AMD EPYC, Intel Xeon).", "HSE06 single point, 4 runs (172 atoms): 489 to 1,378 s each on 16 vCPUs (AMD EPYC, Intel Xeon)."]}